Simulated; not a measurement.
{"formula": "C20H34N4O18U2", "space_group": "P-1", "property": "one free layer's structure and bands, and the energy to peel it off the crystal", "method": {"name": "r²SCAN+rVV10, with HSE06 for the gap that is marked so", "program": "dft", "known_error": "In our tests its exfoliation energies lay within the wide scatter of measurements for three crystals and 35% under the one measurement for a fourth, the gaps of 11 monolayers were on average a fifth narrower than tunnelling spectra give on a substrate (which itself narrows them), and the ionisation energies of three dichalcogenides were within 0.15 eV of the usual values on a substrate, so that with the narrow gaps their affinities came out 0.4 to 0.6 eV too large, while wide-gap BN's ionisation energy was 1.5 eV too small. Those tests were all without HSE06."}, "notes": ["Energies are for each Å² that the layer has in the crystal.", "The layers touch through hydrogen atoms and may be held by hydrogen bonds, which hold none of the crystals in our tests.", "Here k is in the reciprocal vectors of the layer's cell.", "The layer's other figures leave out spin–orbit coupling.", "The shortest contact between the crystal's layers is H–H.", "The layer was relaxed with about 14 Å of vacuum between its images, keeping its symmetry, and wasn't tested for distortions or unstable vibrations.", "The space group and the ground state are the bulk crystal's, as are the sizes of the errors in the later notes, though their warnings about the method hold for the layer too.", "The remaining notes are on the crystal's structure and ground state.", "The gap in r²SCAN+rVV10 is typically 20 to 30% too narrow, by our tests.", "With spin–orbit coupling a gap in r²SCAN+rVV10 is usually too narrow, so it needn't be nearer the real one than the gap without."], "caution": "Some of these results are doubtful; see the notes after them.", "structure": {"free_layer": {"layer_group_in_its_standard_setting": "p-1", "cell": {"a": 9.661, "b": 12.091, "gamma": 116.8}, "columns": ["element", "x", "y", "height_Å"], "atoms": [["N", 0.0768, 0.0808, -2.442], ["N", 0.1883, 0.2543, -0.126], ["N", 0.8117, 0.7457, 0.126], ["N", 0.9232, 0.9192, 2.442], ["H", 0.9833, 0.1054, -4.245], ["H", 0.1731, 0.218, -3.975], ["H", 0.0992, 0.9431, -3.618], ["H", 0.9103, 0.9295, -3.448], ["H", 0.9541, 0.419, -2.868], ["H", 0.319, 0.1414, -2.743], ["H", 0.959, 0.7702, -2.278], ["H", 0.305, 0.3248, -1.906], ["H", 0.015, 0.517, -1.7], ["H", 0.7452, 0.8253, -1.459], ["H", 0.8068, 0.6228, -1.403], ["H", 0.2402, 0.0589, -1.264], ["H", 0.0873, 0.8801, -1.179], ["H", 0.6235, 0.6063, -0.888], ["H", 0.4053, 0.2741, -0.773], ["H", 0.0866, 0.2429, -0.604], ["H", 0.8815, 0.9328, -0.367], ["H", 0.1184, 0.0672, 0.367], ["H", 0.9134, 0.7571, 0.604], ["H", 0.5947, 0.7259, 0.773], ["H", 0.3765, 0.3937, 0.888], ["H", 0.9127, 0.1199, 1.179], ["H", 0.7598, 0.9411, 1.264], ["H", 0.1931, 0.3772, 1.403], ["H", 0.2548, 0.1747, 1.459], ["H", 0.985, 0.483, 1.7], ["H", 0.695, 0.6752, 1.906], ["H", 0.041, 0.2298, 2.278], ["H", 0.6811, 0.8586, 2.743], ["H", 0.0459, 0.581, 2.868], ["H", 0.0897, 0.0705, 3.448], ["H", 0.9008, 0.0569, 3.618], ["H", 0.8269, 0.782, 3.975], ["H", 0.0167, 0.8946, 4.245], ["U", 0.7507, 0.2704, -0.842], ["U", 0.2493, 0.7296, 0.842], ["C", 0.063, 0.1613, -3.462], ["C", 0.9971, 0.2477, -2.99], ["C", 0.0181, 0.9528, -2.905], ["C", 0.2346, 0.1276, -1.936], ["C", 0.9845, 0.858, -1.791], ["C", 0.2932, 0.2508, -1.225], ["C", 0.8513, 0.8467, -0.899], ["C", 0.7379, 0.6218, -0.538], ["C", 0.2754, 0.4858, -0.336], ["C", 0.5547, 0.9733, -0.226], ["C", 0.4453, 0.0267, 0.226], ["C", 0.7246, 0.5142, 0.336], ["C", 0.2621, 0.3782, 0.538], ["C", 0.1487, 0.1533, 0.899], ["C", 0.7068, 0.7492, 1.225], ["C", 0.0155, 0.1419, 1.791], ["C", 0.7653, 0.8724, 1.936], ["C", 0.9819, 0.0472, 2.905], ["C", 0.0029, 0.7523, 2.99], ["C", 0.937, 0.8387, 3.462], ["O", 0.9935, 0.3248, -3.774], ["O", 0.6361, 0.2203, -2.309], ["O", 0.92, 0.4564, -2.115], ["O", 0.9442, 0.2319, -1.78], ["O", 0.2266, 0.4712, -1.479], ["O", 0.1253, 0.676, -0.595], ["O", 0.6918, 0.0503, -0.471], ["O", 0.6591, 0.4108, -0.316], ["O", 0.4973, 0.8575, -0.3], ["O", 0.5027, 0.1425, 0.3], ["O", 0.3409, 0.5891, 0.316], ["O", 0.3082, 0.9497, 0.471], ["O", 0.8747, 0.324, 0.595], ["O", 0.7734, 0.5288, 1.479], ["O", 0.0558, 0.7681, 1.78], ["O", 0.08, 0.5436, 2.115], ["O", 0.3639, 0.7797, 2.309], ["O", 0.0065, 0.6752, 3.774]], "relaxed_in": "r²SCAN+rVV10"}, "bulk_crystal": {"cell": {"a": 8.542, "b": 8.451, "c": 10.515, "alpha": 72.65, "beta": 77.18, "gamma": 81.11}, "sites": [["N", "2i", 0.071, 0.1543, 0.1467], ["N", "2i", 0.2129, 0.0063, 0.7588], ["H", "2i", 0.0245, 0.1177, 0.3583], ["H", "2i", 0.0536, 0.2404, 0.8801], ["H", "2i", 0.0757, 0.6244, 0.8264], ["H", "2i", 0.0697, 0.6405, 0.5015], ["H", "2i", 0.1015, 0.0642, 0.7388], ["H", "2i", 0.1059, 0.7017, 0.9569], ["H", "2i", 0.1508, 0.9408, 0.972], ["H", "2i", 0.1961, 0.3599, 0.0224], ["H", "2i", 0.2009, 0.2111, 0.2768], ["H", "2i", 0.2137, 0.8387, 0.6504], ["H", "2i", 0.2527, 0.2893, 0.8164], ["H", "2i", 0.2308, 0.7117, 0.4921], ["H", "2i", 0.3122, 0.1658, 0.0552], ["H", "2i", 0.3354, 0.7679, 0.7746], ["H", "2i", 0.3522, -0.0143, 0.905], ["H", "2i", 0.4037, 0.165, 0.6789], ["H", "2i", 0.4146, 0.0062, 0.5994], ["U", "2i", 0.3164, 0.5627, 0.2821], ["C", "2i", 0.0809, 0.7396, 0.8539], ["C", "2i", 0.1267, 0.1175, 0.2747], ["C", "2i", 0.1774, 0.2042, 0.8977], ["C", "2i", 0.1952, 0.2263, 0.0321], ["C", "2i", 0.2186, 0.9476, 0.3166], ["C", "2i", 0.2182, 0.8294, 0.755], ["C", "2i", 0.2274, 0.0257, 0.8926], ["C", "2i", 0.2452, 0.2185, 0.5378], ["C", "2i", 0.3326, 0.0962, 0.6435], ["C", "2i", 0.4871, 0.5932, 0.9656], ["O", "2i", 0.0957, 0.2322, 0.5608], ["O", "2i", 0.1293, 0.5285, 0.2513], ["O", "2i", 0.1856, 0.6063, 0.5004], ["O", "2i", 0.2352, 0.8494, 0.2417], ["O", "2i", 0.2678, 0.911, 0.4261], ["O", "2i", 0.3383, 0.2988, 0.435], ["O", "2i", 0.408, 0.6823, 0.0385], ["O", "2i", 0.453, 0.3596, 0.1579], ["O", "2i", 0.4948, 0.4016, 0.6915]], "relaxed_in": "r²SCAN+rVV10", "starting_structure": "a measured one from the Crystallography Open Database"}}, "values": {"exfoliation_energy_meV_per_Å2": null, "exfoliation_energy_without_relaxing_the_layer_meV_per_Å2": 21.2, "layer_band_gap_eV": null, "layer_spacing_in_the_crystal_Å": 6.2, "shortest_contact_between_layers_Å": 2.2}, "ground_state": {"method": "r²SCAN+rVV10", "program": "dft", "energy_above_hull_meV_per_atom": 159, "magnetic_order": "none"}, "notes_on_the_results": {"notes": ["The state of the free layer is in doubt, since its cell was still changing at our limit on its steps. So the relaxed layer's figures are unreliable, and none is given as a value. Its structure is given as its runs left it.", "The layer changes its shape when it's freed, with atoms moving by up to 1.1 Å.", "Where the edges lie is less sure than the gap, since other valleys may come close.", "In HSE06, by the DFT code, at the same positions and without spin–orbit coupling, the layer's gap is 3.18 eV, direct or nearly so. Spin–orbit coupling, which is left out, may narrow this gap, as it does those of UO₃'s forms by 0.4 to 1.0 eV (Wei et al., 2025). Without it, HSE06's gaps for four of those are 0.3 to 1.3 eV wider than the measured ones. A uranyl group also absorbs light from about 2.5 eV (Skrodzki et al., 2018, Sci. Rep. 8, 11629), by an excitation within the group, which a band gap leaves out. The crystal's gap in HSE06 is 3.05 eV.", "In the DFT code's r²SCAN+rVV10, the layer's gap is 1.40 eV with spin–orbit coupling and 1.57 eV without. The edges weren't searched for, so the gap with it may be narrower.", "The remaining notes are on the crystal's structure and ground state.", "The ground state's band edges weren't searched for again with spin–orbit coupling, so its gap with that may be too wide."]}, "run_times": {"this_property": ["r²SCAN+rVV10 single point, 12 runs (78 atoms): from 11 s (20 k-points) to 25 s (4 k-points, cell with vacuum) on 16 vCPUs (AMD EPYC), summing to 3.6 min.", "r²SCAN+rVV10 relaxation in a fixed cell, 14 runs (78 atoms): from 56 s (20 k-points, 12 steps) to 2.1 min (4 k-points, cell with vacuum, 18 steps) on 16 vCPUs (AMD EPYC), summing to 20 min.", "r²SCAN+rVV10 single point with band energies, 4 runs (78 atoms, 6 k-points, cell with vacuum): from 55 s (bands at 31 k-points) to 95 s (bands at 47 k-points) on 16 vCPUs (AMD EPYC), summing to 5.2 min.", "HSE06 single point with band energies, 2 runs (78 atoms): 6.6 min (18 k-points, bands at 2 k-points) and 19 min (4 k-points, bands at 1 k-point, cell with vacuum) on 32 vCPUs (AMD EPYC).", "r²SCAN+rVV10+SOC single point with band energies (78 atoms, 4 k-points, bands at 13 k-points, cell with vacuum): 73 s on 16 vCPUs (AMD EPYC).", "Together these used 22 vCPU-hours."]}}